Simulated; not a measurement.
{"formula": "MgFeSiO4", "space_group": "Pnma", "property": "band gap and magnetic moments under pressure", "method": {"name": "r²SCAN+U (U = 2.5 eV on Fe), from cells of slightly less and more volume with the shape and atoms relaxed, at 0 K", "program": "dft", "known_error": "In our tests of r²SCAN on nine mostly stiff crystals without moments, the gap's dE/d ln V was on average 1.0 eV from the measured one and its dE/dP 7 meV per GPa, though a soft crystal's error per GPa can be many times that, and those tests say nothing of a magnet's slopes."}, "notes": ["The remaining notes are on the crystal's structure and ground state.", "In our tests on oxides, the gap in r²SCAN with a U missed measured ones by 0.5 eV on average, and was about as often too wide as too narrow.", "r²SCAN+U can choose the wrong magnetic order, or give one to a crystal that really has none."], "caution": "Some of these results are doubtful; see the notes after them.", "values": {"gap_slope_with_pressure_meV_per_GPa": null, "gap_slope_with_log_volume_eV": null, "least_direct_gap_slope_with_log_volume_eV": null, "log_moment_slope_with_log_volume": 0.05, "hydrostatic_bulk_modulus_GPa": 133}, "structure": {"cell": {"a": 10.32, "b": 5.982, "c": 4.832}, "sites": [["Mg", "4c", 0.2226, 0.25, 0.4939], ["Fe", "4a", 0, 0, 0], ["Si", "4c", 0.4017, 0.25, 0.9301], ["O", "4c", 0.0498, 0.25, 0.7014], ["O", "4c", 0.4024, 0.25, 0.2672], ["O", "8d", 0.1676, 0.5342, 0.285]], "relaxed_in": "r²SCAN+U (U = 2.5 eV on Fe)", "starting_structure": "a calculated one from the Materials Project"}, "ground_state": {"method": "r²SCAN+U", "program": "dft", "energy_above_hull_meV_per_atom": 2, "band_gap_eV": 3.33, "magnetic_order": "antiferromagnetic"}, "notes_on_the_results": {"notes": ["With 2% less and more volume (steps of 0.02 in ln V), and the shape and atoms relaxed, in the same magnetic order, the pressure changes by +2.78 and −2.54 GPa, which is a bulk modulus of 133 GPa. Each 1% of volume changes a by 0.43%, b by 0.36% and c by 0.21%.", "The r²SCAN+U gap changes by +21 meV when squeezed and by −34 meV when stretched. Those make no single slope. The squeezed side alone gives a dE/d ln V of −1.05 eV and the stretched side −1.69, and neither counts as a result.", "The least direct gap changes by +21 meV when squeezed and by −34 meV when stretched. Those make no single slope. The squeezed side alone gives a dE/d ln V of −1.05 eV and the stretched side −1.69, and neither counts as a result.", "The integral of the spin density's size, which is 0.56 μB per atom, changes by −0.11% when squeezed and by +0.10% when stretched, so d ln m/d ln V is 0.05."]}, "run_times": {"this_property": ["r²SCAN+U relaxation in a fixed cell, 6 runs (28 atoms, 140 k-points, spin-polarised): from 75 s (2 steps) to 3.0 min (5 steps) on 16 vCPUs (Intel Xeon), summing to 12 min.", "r²SCAN+U single point with band energies, 3 runs (28 atoms, 140 k-points, spin-polarised): from 44 s to 57 s (both of those: bands at 26 k-points) on 16 vCPUs (Intel Xeon), summing to 2.6 min.", "Together these used 4.0 vCPU-hours."]}}